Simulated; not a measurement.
{"formula": "C5H8O5", "space_group": "C2", "property": "band gap", "method": {"name": "HSE06, without phonons or spin–orbit coupling, but for the values that name the coupling", "program": "dft", "known_error": "In our tests on crystals of molecules or rare-gas atoms, HSE06's gap was 2 to 4.6 eV narrower than our G₀W₀'s and 3.8 narrower than one measured band gap, though 0.3 above one edge of absorption."}, "notes": ["Coordinates of k are in the reciprocal axes of the conventional cell."], "structure": {"cell": {"a": 22.403, "b": 4.074, "c": 6.942, "beta": 100.18}, "sites": [["C", "4c", 0.0749, 0, 0.3446], ["C", "4c", 0.0868, 0.7012, 0.0627], ["C", "4c", 0.1045, 0.115, 0.5481], ["C", "4c", 0.1693, 0.2272, 0.5527], ["C", "4c", 0.202, 0.2993, 0.7556], ["H", "4c", 0.0339, 0.2857, 0.643], ["H", "4c", 0.0495, 0.5356, 0.0746], ["H", "4c", 0.0705, 0.9026, 0.9646], ["H", "4c", 0.1045, 0.8989, 0.6427], ["H", "4c", 0.1237, 0.5713, 0.0138], ["H", "4c", 0.1707, 0.4417, 0.4597], ["H", "4c", 0.1953, 0.0348, 0.4953], ["H", "4c", 0.2336, 0.072, 0.1047], ["O", "4c", 0.0224, 0.0552, 0.2719], ["O", "4c", 0.0714, 0.3752, 0.6107], ["O", "4c", 0.1122, 0.8287, 0.2549], ["O", "4c", 0.1914, 0.1551, 0.9012], ["O", "4c", 0.2442, 0.5242, 0.759]], "relaxed_in": "r²SCAN+rVV10", "starting_structure": "a measured one from the Crystallography Open Database"}, "values": {"band_gap_eV": 6.36, "gap_type": "direct", "valence_top_at": "Γ", "conduction_bottom_at": "Γ", "least_direct_gap_eV": 6.36, "band_gap_with_spin_orbit_eV": 6.36}, "ground_state": {"method": "r²SCAN+rVV10", "program": "dft", "energy_above_hull_meV_per_atom": 172, "band_gap_eV": 4.99, "magnetic_order": "none"}, "notes_on_the_results": {"notes": ["The conduction bands are as low at a point near k = (0, 0.22, 0), to within 0.01 eV.", "Spin–orbit coupling doesn't change the gap in r²SCAN on this structure, and so is taken not to change HSE06's."]}, "run_times": {"this_property": ["HSE06 single point with band energies (36 atoms, 25 k-points, bands at 2 k-points): 77 s on 16 vCPUs (Intel Xeon).", "r²SCAN single point (36 atoms, 36 k-points): 14 s on 4 vCPUs (Intel Xeon).", "r²SCAN single point (36 atoms, 144 k-points): 18 s on 16 vCPUs (AMD EPYC).", "r²SCAN single point with band energies, 2 runs (36 atoms, 36 k-points): 12 s (bands at 28 k-points) and 20 s (bands at 85 k-points) on 16 vCPUs (Intel Xeon).", "r²SCAN+SOC single point with band energies (36 atoms, 36 k-points, with a search for the band edges): 5.3 min on 16 vCPUs (Intel Xeon).", "Together these used 2.0 vCPU-hours.", "Of these, the runs added for a study of the band edges with spin–orbit coupling used 1.7 vCPU-hours."]}}